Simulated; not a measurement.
{"formula": "Sc6P2S", "space_group": "P2_1/c", "property": "electric field gradients and quadrupole couplings", "method": {"name": "r²SCAN", "program": "dft", "known_error": "In our tests on 74 crystals, 83 quadrupole couplings of various elements lay typically 10% from the measured ones, and within 25% four times in five, though small ones can be far off."}, "notes": ["The gradients are for atoms at rest. Vzz is the tensor's principal value of largest size. A coupling is the size of eQVzz/h, for the isotope's tabulated quadrupole moment Q (Stone, IAEA, INDC(NDS)-0833, 2021). A site's number counts its element's sites in the structure's order."], "caution": "Some of these results are doubtful; see the notes after them.", "values": {"sites": {"Sc1": {"Vzz_1e21_V_per_m2": 2.09, "asymmetry": 0.38, "Vzz_axis": "at 85° to its shortest bond (to S)", "isotope": "45Sc", "quadrupole_coupling_size_MHz": 11.1, "highest_NQR_line_MHz": 2.35}, "Sc2": {"Vzz_1e21_V_per_m2": 2.7, "asymmetry": 0.51, "Vzz_axis": "at 81° to its shortest bond (to S)", "isotope": "45Sc", "quadrupole_coupling_size_MHz": 14.3, "highest_NQR_line_MHz": 2.99}, "Sc3": {"Vzz_1e21_V_per_m2": 2.08, "asymmetry": 0.81, "Vzz_axis": "at 89° to its shortest bond (to S)", "isotope": "45Sc", "quadrupole_coupling_size_MHz": 11.1, "highest_NQR_line_MHz": 2.21}, "P": {"Vzz_1e21_V_per_m2": 2.16, "asymmetry": 0.77}, "S": {"Vzz_1e21_V_per_m2": -1.96, "asymmetry": 0.95, "isotope": "33S", "quadrupole_coupling_size_MHz": 3.3, "highest_NQR_line_MHz": 1.88}}}, "structure": {"cell": {"a": 6.021, "b": 6.821, "c": 10.447, "beta": 123.1}, "sites": [["Sc", "4e", 0.0931, 0.0398, 0.2612], ["Sc", "4e", 0.2149, 0.6662, 0.0606], ["Sc", "4e", 0.4068, 0.1879, 0.0596], ["P", "4e", 0.3227, 0.1262, 0.7641], ["S", "2a", 0, 0, 0]], "relaxed_in": "r²SCAN", "starting_structure": "a calculated one from the Alexandria database"}, "ground_state": {"method": "r²SCAN", "program": "dft", "energy_above_hull_meV_per_atom": 44, "magnetic_order": "none"}, "notes_on_the_results": {"notes": ["At P and S, a coarser mesh of k-points may change the gradient by up to a quarter, or by 0.04 × 10²¹ V/m² where it is small.", "Where the asymmetry is near 1, Vzz's sign and axis say little."]}, "run_times": {"this_property": ["r²SCAN single point with electric field gradients, 2 runs (18 atoms): 16 s (252 k-points) and 31 s (560 k-points) on 16 vCPUs (AMD EPYC)."]}}